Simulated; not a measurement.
{"formula": "UAu2In", "space_group": "Fm-3m", "property": "optical response and colour of a metal", "method": {"name": "r²SCAN", "program": "dft", "known_error": "In our tests on 21 metals, its reflectance near 633 nm missed the measured one by 4 percentage points in the median, but by 19 to 28 in copper, TiN and AuAl₂, and in an earlier test by 38 in VN."}, "notes": ["The spectrum is that of independent particles, without local fields or spin–orbit coupling. The free electrons' damping isn't calculated, but taken as 0.1 eV. The transitions between bands are smeared by 0.1 eV, and their lifetimes, which would smooth peaks and dips, are left out.", "A reflectance is a flat surface's at normal incidence, and the colour is that of its mirror reflection in daylight. They and ε are means over polarisations. The film is free-standing and has that mean ε, and the sunlight is AM1.5G. The sphere is far smaller than the wavelength, and a value for a range is a mean over photon energy.", "The lowest plasmon is taken as the first energy at which ε₁ rises through zero with an ε₂ under 2, or under 5 if that zero is sharp. The strongest peak of energy loss can lie far higher. Over 8 eV ε₁ often grazes zero, so the plasmon can be many eV wide, and another zero could have counted. Its energy hasn't been tested against measurement.", "The remaining notes are on the crystal's structure and ground state.", "A partly filled 5f shell has several states in r²SCAN, and a calculation can end in one that is up to 0.1 eV per atom above the lowest, with another gap and another ranking of the magnetic orders. In our tests, r²SCAN's volumes for metals with moments on uranium ran from 4% too small to 7% too large.", "DFT can miss strong correlation in the 5f bands of uranium, so the real states at the Fermi level may be quite different.", "r²SCAN can give a metal moments that are too large, or that the real one lacks, and can choose the wrong order."], "caution": "The crystal's structure or ground state is in some doubt; see the notes after the results.", "values": {"unscreened_plasma_energy_of_free_electrons_eV": 4.07, "lowest_plasmon_eV": 12.7, "interband_onset_eV": null, "reflectance_percent": {"450 nm": 45, "550 nm": 59, "633 nm": 68, "650 nm": 69}, "permittivity_at_633_nm": {"ε1": -12, "ε2": 16}, "interband_ε2": {"0.5 eV": 64, "0.75 eV": 70, "1 eV": 58, "1.25 eV": 41, "1.5 eV": 31, "2 eV": 14, "3 eV": 9.3, "5 eV": 7.6}, "plasmonic_quality_−ε1/ε2_at_633_nm": 0.77, "colour_CIELAB": {"L*": 81, "a*": 2, "b*": 13, "C*": 13}, "sunlight_absorbed_by_an_opaque_piece_percent": 36, "daylight_through_a_10_nm_film_percent": 33, "width_of_hyperbolic_range_eV": null, "absorption_of_a_small_sphere_in_water_um2_per_um3": {"400 to 700 nm": 23, "700 to 1350 nm": 3.7}, "mean_interband_ε2_from_800_to_2500_nm": 53}, "structure": {"cell": {"a": 7.054}, "sites": [["U", "4a", 0, 0, 0], ["Au", "8c", 0.25, 0.25, 0.25], ["In", "4b", 0.5, 0.5, 0.5]], "relaxed_in": "r²SCAN", "starting_structure": "a measured one from the Crystallography Open Database"}, "ground_state": {"method": "r²SCAN", "program": "dft", "energy_above_hull_meV_per_atom": 0, "magnetic_order": "antiferromagnetic"}, "notes_on_the_results": {"notes": ["The free electrons' plasma energy is 4.07 eV (4.2 along a, 4.2 along b and 3.9 along c). The mean ε₁ first rises through zero at 0.62 eV, but with an ε₂ of 70 that is too damped to count as a plasmon. The lowest zero that is sharp, or has little loss, is the plasmon at 12.70 eV.", "Up to 8 eV, the mean ε₂ of the transitions between bands has a local peak of 12 at 4.1 eV. It is already over 1 at 0.3 eV, the lowest energy that is looked at, so no onset is given. A clear window, in which it stays under 1 just above the plasmon, is looked for only where the plasmon lies under 5 eV.", "Between 0.5 and 5 eV, a small sphere of it in water absorbs with its most prominent peak at 3.19 eV, where its cross-section for each volume is 33 μm² per μm³ and ε is 0.66 + 8.0i for the polarisation that absorbs most. By 5 eV that cross-section has risen further, to 63. The sphere's plasmon needs ε₁ near −3.5 and a small ε₂.", "From 3.85 eV to 4.19 eV, ε₁ is negative for one polarisation and positive for another, and that is the widest of several such stretches. But to count as hyperbolic it has to be larger in size than ε₂ in both, and no such range is 0.05 eV wide. Within that stretch it comes nearest at 4.13 eV, where ε is −0.81 + 11i along c and 0.85 + 12i along b.", "r²SCAN puts the filled d bands of Au too high, so any transitions from them begin too low, in a true metal by some tenths of an eV. These are the figures of the magnetic order that is given, and can change much with that order. The plasma energy and colour can be far off if the moments are false. Correlation, which makes the electrons of a narrow f band heavier, is left out, so the real plasma energies are probably lower. Its magnetic order, with its orbitals, has less symmetry than the structure, and so adds to any difference between polarisations. Domains, or warmth, would average that part out. r²SCAN misplaces the f levels of uranium, so the transitions from or to them are unreliable.", "The order of its spins splits polarisations that the structure makes alike, so its contrast between polarisations and any hyperbolic range may owe something to that order, and aren't given as values.", "The remaining notes are on the crystal's structure and ground state.", "The ground state's moments on uranium are the spins alone, without the orbital moments that spin–orbit coupling brings. The real moments on uranium, and their order, may be quite different, and in many such metals they vanish.", "In its magnetic order, a distortion strains the crystal by up to 1.8%, which is averaged out in the structure that is given.", "Spin–orbit coupling takes the ground state's density of states at the Fermi level from 0.58 to 0.69 per eV per atom."]}, "run_times": {"this_property": ["r²SCAN single point with independent-particle optics (8 atoms, 490 k-points, 74 empty bands, spin-polarised): 76 min on 4 vCPUs (AMD EPYC)."]}}